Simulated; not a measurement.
{"formula": "Rb2ScSi4O10F", "space_group": "I4/m", "property": "dielectric response", "method": {"name": "r²SCAN perturbation theory, at 0 K", "program": "dft", "known_error": "In our tests against measurements, in r²SCAN, electronic permittivities under 5, in transition metals' compounds, were typically 10% off (4 crystals), and static ones under 20 were 4% off (85, mostly measured at room temperature)."}, "notes": ["The indices and the reflectance, at normal incidence, hold well below the gap and above the vibrations, and the polarisability is by Clausius and Mossotti's relation. A single permittivity is a mean over directions, and the single index and the reflectance follow from the mean electronic permittivity. The principal indices are listed lowest first, and the birefringence is their spread.", "Tensors have x along a and y in the plane of a and b, and a Born tensor is that of the atom at its site's listed position, with a row for each direction of the field. An element's sites are numbered in the structure's order.", "The listed frequencies are harmonic, at Γ and transverse, with each degenerate set given once. Stability away from Γ wasn't calculated.", "The remaining notes are on the crystal's structure and ground state.", "The gap in r²SCAN is typically 20 to 30% too narrow, by our tests."], "values": {"static_permittivity": 6.2, "electronic_permittivity": 2.5, "ionic_permittivity": 3.7, "refractive_index": 1.58, "principal_refractive_indices": [1.564, 1.592, 1.592], "birefringence": 0.028, "reflectance_below_the_gap": 0.051, "electronic_polarisability_Å3_per_formula_unit": 21.2, "static_permittivity_tensor": [[6.25, 0, 0], [0, 6.25, 0], [0, 0, 6.11]], "electronic_permittivity_tensor": [[2.53, 0, 0], [0, 2.53, 0], [0, 0, 2.44]], "born_charges_e": [{"site": "Rb", "mean": 1.22, "tensor": [[1.19, -0.01, 0], [-0.01, 1.21, 0], [0, 0, 1.27]]}, {"site": "Sc", "mean": 3.94, "tensor": [[4.18, -0.02, 0], [0.02, 4.18, 0], [0, 0, 3.46]]}, {"site": "Si", "mean": 3.35, "tensor": [[3.13, 0.01, -0.1], [0, 3.61, -0.06], [0.2, 0, 3.3]]}, {"site": "O1", "mean": -1.81, "tensor": [[-1.17, -0.03, 0], [-0.02, -1.19, 0], [0, 0, -3.05]]}, {"site": "O2", "mean": -1.88, "tensor": [[-1.28, 0.04, -0.01], [0.04, -3.03, 0.26], [-0.04, 0.23, -1.35]]}, {"site": "O3", "mean": -1.82, "tensor": [[-2.17, -0.79, 0.29], [-0.8, -1.97, 0.38], [0.38, 0.4, -1.33]]}, {"site": "F1", "mean": -1.36, "tensor": [[-0.94, 0, 0], [0, -0.94, 0], [0, 0, -2.2]]}, {"site": "F2", "mean": -1.31, "tensor": [[-0.7, 0.01, 0], [-0.01, -0.7, 0], [0, 0, -2.51]]}], "infrared_active_frequencies_cm-1": [74, 92, 95, 108, 121, 154, 165, 198, 237, 257, 290, 297, 320, 339, 360, 376, 409, 481, 493, 513, 607, 747, 757, 1015, 1034, 1050, 1103, 1142], "permittivity_that_each_adds": [0.12, 0.24, 0.16, 0.41, 0.15, 0.1, 0.01, 0.02, 0.03, 0.0, 0.46, 0.04, 0.4, 0.28, 0.25, 0.01, 0.01, 0.25, 0.07, 0.0, 0.17, 0.01, 0.02, 0.12, 0.32, 0.0, 0.04, 0.03], "other_optical_frequencies_cm-1": [71, 76, 83, 88, 89, 89, 101, 110, 123, 123, 126, 183, 183, 203, 208, 233, 268, 286, 289, 300, 320, 333, 350, 352, 377, 403, 411, 415, 430, 438, 461, 472, 490, 498, 561, 561, 657, 690, 738, 791, 1011, 1014, 1017, 1027, 1028, 1040, 1102, 1123, 1125, 1142], "highest_polar_longitudinal_frequency_cm-1": 1181}, "structure": {"cell": {"a": 11.3, "c": 8.328}, "sites": [["Rb", "8h", 0.1866, 0.191, 0], ["Sc", "4e", 0, 0, 0.2572], ["Si", "16i", 0.009, 0.6863, 0.3097], ["O", "8h", 0.1794, 0.4582, 0], ["O", "16i", 0.0006, 0.8164, 0.2415], ["O", "16i", 0.1156, 0.3849, 0.284], ["F", "2a", 0, 0, 0], ["F", "2b", 0, 0, 0.5]], "relaxed_in": "r²SCAN", "starting_structure": "a measured one from the Crystallography Open Database"}, "ground_state": {"method": "r²SCAN", "program": "dft", "energy_above_hull_meV_per_atom": 0, "magnetic_order": "none"}, "notes_on_the_results": {"notes": ["Of the 3.70 that the ions add to the mean permittivity, 0.46 comes from the vibration at 290 cm⁻¹ (kinetic energy 46% O and 40% Sc), 0.41 from that at 108 cm⁻¹ (58% Rb, 16% O and 13% F) and 0.40 from that at 320 cm⁻¹ (79% O and 12% Sc). The lowest vibration that adds 0.1 or more is at 74 cm⁻¹ (48% O, 29% Rb and 19% F), and adds 0.12. The polar vibrations' mean frequency, weighted by what each adds and taken over inverse squares, is 166 cm⁻¹.", "The lowest optical vibration's kinetic energy is 49% Rb, 37% O and 14% Si, and the highest one's 72% O and 28% Si.", "The structure's symmetry forbids piezoelectricity."]}, "run_times": {"this_property": ["r²SCAN DFPT Γ-point phonons, permittivity and Born charges with their ground state (36 atoms, 3×3×3 k-mesh, further k-points of its own for the field's response): 78 s on 16 vCPUs (AMD EPYC)."]}}